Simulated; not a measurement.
{"formula": "SiO2", "space_group": "P6_322", "property": "large polarons", "method": {"name": "r²SCAN, by Fröhlich's model and Feynman's solution of it, from the band masses, the Born charges and the vibrations at Γ", "program": "dft", "known_error": "In our tests on six simple semiconductors and halides, the electrons' coupling lay within 20% of the value that follows from measurements in five (listed by Devreese, arXiv:cond-mat/0004497) and was half of it in CuCl (whose measured phonon we took from memory), and holes, edges of d or f bands and compounds of Pb, Bi or Po weren't tested."}, "notes": ["The remaining notes are on the crystal's structure and ground state.", "The gap in r²SCAN is typically 20 to 30% too narrow, by our tests."], "caution": "Some of these results are doubtful; see the notes after them.", "values": {"electron_frohlich_coupling": null, "electron_polaron_binding_meV": null, "electron_polaron_mass_m_e": null, "hole_frohlich_coupling": null, "hole_polaron_binding_meV": null, "hole_polaron_mass_m_e": null, "mean_longitudinal_polar_phonon_meV": null}, "structure": {"cell": {"a": 5.035, "c": 8.565}, "sites": [["Si", "4f", "1/3", "2/3", 0.063], ["O", "2c", "1/3", "2/3", 0.25], ["O", "6g", 0.4129, 0, 0]], "relaxed_in": "r²SCAN", "starting_structure": "a calculated one from the Materials Project"}, "ground_state": {"method": "r²SCAN", "program": "dft", "energy_above_hull_meV_per_atom": 13, "magnetic_order": "none"}, "notes_on_the_results": {"notes": ["A vibration at Γ is too near zero to tell whether the crystal would distort. It lies at 23i cm⁻¹, and its kinetic energy is 68% O and 32% Si. The model can't be solved with that vibration. ε∞, which doesn't depend on the vibrations, is 2.09.", "The remaining notes are on the crystal's structure and ground state.", "The crystal lies 13 meV per atom above another structure of this formula, a measured one (COD 9005017) in space group P3_221."]}, "run_times": {"this_property": ["r²SCAN DFPT Γ-point phonons, permittivity and Born charges with their ground state (12 atoms, 75 k-points, 75-point k-mesh for the density and further k-points of its own for the field's response): 22 s on 16 vCPUs (AMD EPYC).", "r²SCAN single point with band energies, 6 runs (12 atoms, 75 k-points): from 5 s (bands at 1 k-point) to 11 s (bands at 43 k-points) on 4 vCPUs (AMD EPYC), summing to 43 s.", "Together these used 8.7 vCPU-minutes."]}}